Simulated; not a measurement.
{"formula": "Mn2HfS4", "space_group": "P4_122", "property": "magnetic ground state among collinear orders", "method": {"name": "r²SCAN", "program": "dft", "known_error": "On insulators without a U in our tests, it told rightly whether a magnet has a net moment or is an antiferromagnet in 124 of 135, missed measured ordered moments by 0.4 μB on average, and gave an order to 9 of 22 that really have none. Its competing phases and elements may have used any of our builds. Put on one zero, their energies agreed within 0.13 meV per atom in nine of ten, but about one magnetic run in fifty ended in another state."}, "notes": ["The moments are spins alone, and a site's is that within a sphere whose radius is about 0.4 of its atom's shortest bond.", "A label such as Mn1 counts that element's sites, in the structure's order.", "The values with spin–orbit coupling rest on a further run, with no atom moved and the spins started along c. All the others leave it out."], "caution": "Some of these results are doubtful; see the notes after them.", "structure": {"cell": {"a": 7.448, "c": 10.478}, "sites": [["Mn", "4a", 0, 0.2459, 0], ["Mn", "4c", 0.2496, 0.2496, 0.375], ["Hf", "4b", 0.5, 0.2361, 0], ["S", "8d", 0.0125, 0.2509, 0.7547], ["S", "8d", 0.2551, 0.4858, 0.9926]], "relaxed_in": "r²SCAN", "starting_structure": "a calculated one from the Alexandria database"}, "values": {"magnetic_order": "ferrimagnetic", "kind_of_order_is_decided_in_this_method": true, "net_moment_μB_per_formula_unit": 0.0, "site_moments_μB": {"Mn1": 4.29, "Mn2": -4.12, "Hf": -0.03}, "with_spin_orbit": {"sizes_of_spin_moments_μB": {"Mn": {"from": 4.12, "to": 4.29}}}, "without_it_on_the_same_k_points": {"sizes_of_spin_moments_μB": {"Mn": {"from": 4.12, "to": 4.29}}}, "list_of_orders": [{"order": "the ground state's order (spins opposed in none of the Mn1–Mn1 pairs at 3.71 Å, all of the Mn1–Mn2 pairs at 4.37 Å and all at 4.42 Å)", "energy_meV_per_magnetic_atom": -90}, {"order": "spins opposed in none of the Mn1–Mn1 pairs at 3.71 Å, all of the Mn1–Mn2 pairs at 4.37 Å and half at 4.42 Å", "energy_meV_per_magnetic_atom": -81}, {"order": "spins opposed in none of the Mn1–Mn1 pairs at 3.71 Å, 3/4 of the Mn1–Mn2 pairs at 4.37 Å and 3/4 at 4.42 Å", "energy_meV_per_magnetic_atom": -72}, {"order": "spins opposed in all of the Mn1–Mn1 pairs at 3.71 Å, half of the Mn1–Mn2 pairs at 4.37 Å and half at 4.42 Å", "energy_meV_per_magnetic_atom": -61}, {"order": "parallel spins", "energy_meV_per_magnetic_atom": 0}]}, "ground_state": {"method": "r²SCAN", "program": "dft", "energy_above_hull_meV_per_atom": 20}, "notes_on_the_results": {"notes": ["By their coarse meshes of k-points, the list's energies can be several meV off.", "Spins are parallel out to 3.68 Å, and opposed in all of the Mn1–Mn2 pairs at 4.34 Å and in all at 4.39 Å.", "This is the lowest state found from 32 collinear starts. The list's distances and energies, per Mn, are from rougher runs with fewer k-points, on the structure relaxed from parallel spins. With the two compared states relaxed and with the full k-points, this state lies 97 meV per Mn below parallel spins. The list leaves out further states, from −71 up.", "Without a U, the gap in r²SCAN of a compound with moments on an open d shell can be several times too narrow."]}}